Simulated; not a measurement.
{"formula": "BeP2", "space_group": "C2/c", "property": "refractive index and optical absorption", "method": {"name": "r²SCAN by independent particles, moved to HSE06's gap, without excitons, local fields, phonons or spin–orbit coupling", "program": "dft", "known_error": "In our tests on 54 crystals with direct gaps over 1.2 eV, it missed the refractive index measured below the gap by 3% on average, while Abbe numbers were about a quarter too high, and absorption near the edge was often only half the measured."}, "notes": ["The onsets share the error of HSE06's gap. In our tests on 150 semiconductors to which it gave 1 to 4 eV, HSE06 missed the measured gap by 0.3 eV on average, and was up to about 1 eV too narrow in ionic ones.", "Coordinates of k are in the reciprocal axes of the conventional cell."], "caution": "Some of these results are doubtful; see the notes after them.", "values": {"refractive_index_at_long_wavelengths": 2.94, "electronic_permittivity": 8.67, "refractive_index_at_589_nm": 3.22, "refractive_index_at_589_nm_by_polarisation": {"at 39° from c": 3.2, "along b": 3.23, "at 20° from a": 3.24}, "birefringence_at_long_wavelengths": 0.031, "birefringence_at_589_nm": 0.043, "abbe_number": null, "onset_of_direct_absorption_at_1_per_μm_eV": 2.19, "onset_above_band_gap_eV": 0.64, "onset_of_direct_absorption_at_10_per_μm_eV": 3.28, "direct_absorption_at_589_nm_per_μm": 0.75, "efficiency_of_an_ideal_solar_cell_0.5_μm_thick_by_direct_absorption_percent": 14.7}, "structure": {"cell": {"a": 10.04, "b": 10.04, "c": 7.923, "beta": 108.42}, "sites": [["Be", "8f", 0.0835, 0.1865, 0.0766], ["Be", "8f", 0.1703, 0.4394, 0.4268], ["P", "4e", 0, 0.0669, 0.25], ["P", "4e", 0, 0.5578, 0.25], ["P", "8f", 0.0807, 0.312, 0.5796], ["P", "8f", 0.166, 0.064, 0.9159], ["P", "8f", 0.2463, 0.3122, 0.2531]], "relaxed_in": "r²SCAN", "starting_structure": "a calculated one from the Materials Project"}, "ground_state": {"method": "r²SCAN", "program": "dft", "energy_above_hull_meV_per_atom": 0, "magnetic_order": "none"}, "notes_on_the_results": {"notes": ["Every transition is moved up by 0.49 eV, which makes the least direct gap 1.65 eV, as in HSE06. The band gap in HSE06 is 1.55 eV, and without phonons nothing is absorbed between the two.", "The transition across r²SCAN's least direct gap, at a point near k = (0.04, 0.1, −0.01), is forbidden or nearly so: its Kane energy 2|p|²/m is under 0.01 eV. The first transition at that point whose mean Kane energy is 1 eV or more lies 1.51 eV higher.", "Direct absorption that is under 1 per μm, but can still matter in a thick piece, begins at the least direct gap of 1.65 eV.", "Some polarisation reaches 1 per μm at 2.14 eV, and at 2.23 eV all of them do, a spread of 0.08 eV.", "Up to 9 eV, the mean ε₂, smoothed, has a peak of 16 at 6.3 eV.", "Light of 589 nm lies above the direct gap, so the index there is the real part of a complex one, which we haven't tested and which can change fast with the wavelength. The mean index rises by 0.2072 from 656 to 486 nm, for an Abbe number of 10.7, which doesn't count, since the crystal absorbs at or near those wavelengths.", "Sunlight (AM1.5G) offers 27.4 mA/cm² above the band gap of 1.55 eV, of which a film 500 nm thick on a mirror, with no reflection at its front, absorbs 13.0. With only the radiative loss of a perfect absorber with that gap, a film's efficiency would be 14.7%.", "The remaining notes are on the crystal's structure and ground state.", "At its size, the gap in r²SCAN is typically 20 to 40% too narrow, by our tests, and can be under half the real one."]}, "run_times": {"this_property": ["HSE06 single point with band energies (24 atoms, 45 k-points, bands at 4 k-points): 3.7 min on 16 vCPUs (Intel Xeon).", "r²SCAN single point with independent-particle optics, 2 runs (24 atoms, 45 k-points): 19 s (1 k-point for the optics, 32 empty bands) and 6.6 min (78 empty bands) on 4 vCPUs (Intel Xeon).", "Together these used 87 vCPU-minutes."]}}